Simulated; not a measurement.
{"formula": "FeSb", "space_group": "Pmma", "property": "relaxed structure and formation energy", "method": {"name": "r²SCAN+rVV10", "program": "dft", "known_error": "On layered crystals in our tests, it missed measured formation enthalpies by 0.08 eV per atom and volumes by 1.9% on average. Its competing phases and elements may have used any of our builds. Put on one zero, their energies agreed within 0.13 meV per atom in nine of ten, but about one magnetic run in fifty ended in another state."}, "notes": ["A learned potential took the relaxation's first steps, and DFT finished it. No distortion of lower symmetry was looked for, except any that an order of spins or orbitals brings, so the crystal may be unstable against one.", "The values with spin–orbit coupling rest on a further run, with no atom moved and the spins started along c. All the others leave it out.", "The hull is built from a list of measured and predicted phases of these elements, in the same method. Most of those were relaxed by a learned potential and then loosely by DFT, which in a few left the potential's cell as it was.", "In our tests the cohesive energies of 22 transition metals missed by 0.4 eV per atom on average, and a compound carries its elements' errors in proportion.", "The states at the Fermi level are averaged over about 0.1 eV.", "A label such as Fe1 counts that element's sites, in the structure's order.", "r²SCAN puts the magnetic metals Cr, Fe and Co too low in energy beside many of their compounds, so one that has been made can seem unstable, most of all where that element is among its competing phases. In our tests, the formation energies of CoSb, Co₂P, Zr₂Co, HfCo₂, FeGe, FeSi and Cr₃Si lay about 0.1 to 0.2 eV per atom above measured ones, but those of Pt's alloys with Cr or Fe (CrPt₃, FePt, FePt₃ and Fe₃Pt) lay about as far below.", "r²SCAN+rVV10 can give a metal moments that are too large, or that the real one lacks, and can choose the wrong order."], "caution": "Some of these results are doubtful; see the notes after them.", "structure": {"cell": {"a": 5.145, "b": 4.124, "c": 7.403}, "sites": [["Fe", "2a", 0, 0, 0], ["Fe", "2f", 0.25, 0.5, 0.0988], ["Sb", "2e", 0.25, 0, 0.3302], ["Sb", "2f", 0.25, 0.5, 0.7567]], "relaxed_in": "r²SCAN+rVV10", "before_relaxation": {"source": "a calculated one from the Open Quantum Materials Database", "space_group": "Pmma", "cell": {"a": 5.142, "b": 4.15, "c": 7.205}, "sites": [["Fe", "2a", 0, 0, 0], ["Fe", "2f", 0.25, 0.5, 0.1281], ["Sb", "2e", 0.25, 0, 0.3577], ["Sb", "2f", 0.25, 0.5, 0.772]]}}, "values": {"formation_energy_eV_per_atom": 0.095, "energy_above_hull_meV_per_atom": 95, "cohesive_energy_eV_per_atom": 3.76, "band_gap_eV": 0.0, "states_at_fermi_level_per_eV_per_atom": 0.47, "unenhanced_sommerfeld_coefficient_mJ_per_K2_per_mol_of_atoms": 1.11, "density_g_per_cm3": 7.51, "volume_Å3_per_atom": 19.63, "magnetic_order": "ferromagnetic", "kind_of_order_is_decided_in_this_method": false, "net_moment_μB_per_formula_unit": 2.65, "formation_energy_with_spin_orbit_eV_per_atom": 0.098, "band_gap_with_spin_orbit_eV": 0.0, "states_at_fermi_level_with_spin_orbit_per_eV_per_atom": 0.47, "dimensions_of_bonding": 2, "is_polar": false, "nearest_neighbours_Å": {"Fe–Sb": 2.53, "Fe–Fe": 2.54}, "neighbours": {"Fe1": "6 Fe (4 at 2.54 and 2 at 2.57 Å) and 6 Sb (2 at 2.76 and 4 at 3.03 Å)", "Fe2": "5 Sb (1 at 2.53, 2 at 2.68 and 2 at 2.79 Å) and 6 Fe (4 at 2.54 and 2 at 2.96 Å)", "Sb1": "4 Fe (2 at 2.68 and 2 at 2.76 Å)", "Sb2": "7 Fe (1 at 2.53, 2 at 2.79 and 4 at 3.03 Å)"}, "shortest_distances_of_other_pairs_Å": {"Sb–Sb": 3.36}, "lowest_mixture_of_other_formulas": [{"formula": "Fe", "share_of_atoms": 0.5}, {"formula": "Sb", "share_of_atoms": 0.5}], "energy_above_that_mixture_meV_per_atom": 95}, "measured": ["Measured on FeSb (hexagonal, P63/mmc): density 8.05 g/cm³ (X-ray diffraction).", "Measured on FeSb (P63/mmc): formation enthalpy -10 kJ/mol.", "Measured on FeSb (P63/mmc): formation enthalpy -10 kJ/mol (298 K)."], "notes_on_the_results": {"notes": ["The strongest bonds, judged by their lengths, form layers, and the shortest contact between those is Sb–Sb at 3.60 Å.", "The formation energy is relative to ferromagnetic bcc Fe and rhombohedral Sb.", "Another structure of this formula, one from the Materials Project in space group P6_3/mmc, lies 20 meV per atom below the crystal. That structure has a formation energy of 0.075 eV per atom and 18.2 Å³ per atom, and is listed with 4 atoms in its primitive cell. On its own mesh of k-points, that structure's gap is zero in r²SCAN+rVV10 (a full calculation may find another magnetic order, and a gap that differs by about 1 eV). The Materials Project or the COD lists a sample in that space group.", "The magnetic order is undecided, since the lowest states are too close to rank with confidence."]}, "run_times": {"relaxation_and_ground_state": ["The learned potential PET-OMat, first guess at the structure, which DFT may not use (8 atoms): 9 s on 4 vCPUs (Intel Xeon).", "r²SCAN+rVV10 single point, 7 runs (8 atoms): from 9 s (224 k-points, light settings) to 45 s (224 k-points, spin-polarised, light settings) on 4 vCPUs (Intel Xeon), summing to 2.8 min.", "r²SCAN+rVV10 single point, 17 runs (spin-polarised): from 5 s (16 atoms, 120 k-points, light settings) to 33 s (16 atoms, 280 k-points) on 16 vCPUs, summing to 3.9 min.", "r²SCAN+rVV10 relaxation, 7 runs (spin-polarised): from 12 s (16 atoms, 120 k-points, 5 steps) to 2.1 min (16 atoms, 128 k-points, 11 steps) on 16 vCPUs, summing to 5.8 min.", "r²SCAN+rVV10 single point with band energies (8 atoms, 600 k-points, bands at 250 k-points, spin-polarised): 37 s on 16 vCPUs (Intel Xeon).", "r²SCAN+rVV10 single point with density of states (8 atoms, 120 k-points, 960-point k-mesh for the density of states, spin-polarised): 19 s on 16 vCPUs (Intel Xeon).", "r²SCAN+rVV10+SOC single point with density of states (8 atoms, 120 k-points, 960-point k-mesh for the density of states): 31 s on 16 vCPUs (AMD EPYC).", "Together these used 3.2 vCPU-hours."]}}